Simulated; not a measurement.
{"formula": "La3NiGa2", "space_group": "Pnma", "property": "electric field gradients and quadrupole couplings", "method": {"name": "r²SCAN", "program": "our DFT code", "known_error": "In our tests on 74 crystals, 83 quadrupole couplings of various elements lay typically 10% from the measured ones, and within 25% four times in five, though small ones can be far off."}, "notes": ["The gradients are for atoms at rest. Vzz is the tensor's principal value of largest size. A coupling is the size of eQVzz/h, for the isotope's tabulated quadrupole moment Q (Stone, IAEA, INDC(NDS)-0833, 2021). A site's number counts its element's sites in the structure's order.", "The gradient at Ni is less sure than the known error says. In our repeats of gradients over 0.3 × 10²¹ V/m² that passed our other checks, our DFT code's and VASP's sizes differed by over a quarter at 17 of 48 sites of Ni and 12 of 44 of Ir, against 4% of all others.", "At La1, La2, La3 and Ni, a coarser mesh of k-points may change the gradient by up to a quarter, or by 0.04 × 10²¹ V/m² where it is small."], "caution": "Some of these results are doubtful; see the notes after them.", "structure": {"cell": {"a": 12.319, "b": 4.345, "c": 11.907}, "sites": [["La", "4c", 0.0468, 0.25, 0.1287], ["La", "4c", 0.234, 0.25, 0.7953], ["La", "4c", 0.3835, 0.25, 0.0514], ["Ni", "4c", 0.1276, 0.25, 0.3736], ["Ga", "4c", 0.3026, 0.25, 0.4936], ["Ga", "4c", 0.4817, 0.25, 0.8125]], "relaxed_in": "r²SCAN", "starting_structure": "a calculated one from the Alexandria database"}, "values": {"sites": {"La1": {"Vzz_1e21_V_per_m2": 7.96, "asymmetry": 0.14, "isotope": "139La", "quadrupole_coupling_size_MHz": 39.6, "highest_NQR_line_MHz": 8.48}, "La2": {"Vzz_1e21_V_per_m2": -9.19, "asymmetry": 0.29, "isotope": "139La", "quadrupole_coupling_size_MHz": 45.8, "highest_NQR_line_MHz": 9.73}, "La3": {"Vzz_1e21_V_per_m2": 14.9, "asymmetry": 0.67, "isotope": "139La", "quadrupole_coupling_size_MHz": 74.4, "highest_NQR_line_MHz": 15.2}, "Ni": {"Vzz_1e21_V_per_m2": 7.73, "asymmetry": 0.05, "isotope": "61Ni", "quadrupole_coupling_size_MHz": 30.3, "highest_NQR_line_MHz": 15.1}, "Ga1": {"Vzz_1e21_V_per_m2": -4.29, "asymmetry": 0.83, "Vzz_axis": "towards a neighbouring Ni", "isotope": "69Ga", "quadrupole_coupling_size_MHz": 17.7, "highest_NQR_line_MHz": 9.82}, "Ga2": {"Vzz_1e21_V_per_m2": -1.34, "asymmetry": 0.63, "Vzz_axis": "at 55° to its shortest bond (to Ni)", "isotope": "69Ga", "quadrupole_coupling_size_MHz": 5.52, "highest_NQR_line_MHz": 2.94}}}, "ground_state": {"method": "r²SCAN", "program": "our DFT code", "energy_above_hull_meV_per_atom": 23, "magnetic_order": "none"}, "notes_on_the_results": {"notes": ["By Löwdin's projections, Ga1's p orbital along the axis of Vzz holds 0.87 electrons, and the two across it 0.79 each on average; Ga2's p orbital along the axis of Vzz holds 0.85 electrons, and the two across it 0.81 each on average. These counts move charge from anions to cations, so they compare only between sites with like neighbours, and to about 0.03 electron. In our tests an imbalance of under 0.2 electron followed the gradient poorly.", "Where the asymmetry is near 1, Vzz's sign and axis say little."]}, "run_times": {"this_property": ["Our DFT code, r²SCAN single point with electric field gradients, 2 runs (24 atoms): 50 s (144 k-points) and 2.2 min (288 k-points) on 16 vCPUs (Intel Xeon).", "Our DFT code, r²SCAN single point (24 atoms, 144 k-points): 67 s on 16 vCPUs (Intel Xeon).", "Together these used 67 vCPU-minutes."]}}